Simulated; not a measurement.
{"formula": "Ti2IrIn", "space_group": "P4/mmm", "property": "magnetic ground state among collinear orders", "method": {"name": "r²SCAN", "program": "dft", "known_error": "On metals with no moment on V to Ni or in an f shell in our tests, it told rightly whether a magnet has a net moment or is an antiferromagnet in 4 of 7, gave moments to 7 of 18 that have no magnetic order, and made weak magnets' moments several times too large. Its competing phases and elements may have used any of our builds. Put on one zero, their energies agreed within 0.13 meV per atom in nine of ten, but about one magnetic run in fifty ended in another state."}, "notes": ["The moments are spins alone, and a site's is that within a sphere whose radius is about 0.4 of its atom's shortest bond.", "The values with spin–orbit coupling rest on a further run, with no atom moved and the spins started along c. All the others leave it out.", "r²SCAN can give a metal moments that are too large, or that the real one lacks, and can choose the wrong order."], "caution": "Some of these results are doubtful; see the notes after them.", "structure": {"cell": {"a": 2.916, "c": 8.041}, "sites": [["Ti", "2g", 0, 0, 0.2143], ["Ir", "1c", 0.5, 0.5, 0], ["In", "1d", 0.5, 0.5, 0.5]], "relaxed_in": "r²SCAN", "starting_structure": "a calculated one from the Alexandria database"}, "values": {"magnetic_order": "antiferromagnetic", "kind_of_order_is_decided_in_this_method": true, "net_moment_μB_per_formula_unit": 0.0, "site_moments_μB": {"Ti": [0.56, -0.56]}, "with_spin_orbit": {"sizes_of_spin_moments_μB": {"Ti": 0.56}}, "without_it_on_the_same_k_points": {"sizes_of_spin_moments_μB": {"Ti": 0.56}}, "list_of_orders": [{"order": "the ground state's order (spins opposed in none of the Ti–Ti pairs at 2.92 Å, all at 3.45 Å and all at 4.57 Å)", "energy_meV_per_magnetic_atom": -26}, {"order": "spins opposed in none of the Ti–Ti pairs at 2.92 Å, none at 3.45 Å and all at 4.57 Å", "energy_meV_per_magnetic_atom": -11.9}, {"order": "spins opposed in none of the Ti–Ti pairs at 2.92 Å, all at 3.45 Å and none at 4.57 Å", "energy_meV_per_magnetic_atom": -11.0}, {"order": "parallel spins (0.4 μB on Ti)", "energy_meV_per_magnetic_atom": 0}]}, "ground_state": {"method": "r²SCAN", "program": "dft", "energy_above_hull_meV_per_atom": 25}, "notes_on_the_results": {"notes": ["By their coarse meshes of k-points, the list's energies can be several meV off.", "Spins are parallel out to 2.92 Å, and opposed in all of the Ti–Ti pairs at 3.45 Å and in none at 4.12 Å. The spins form alternating (001) layers, 3.5 to 4.6 Å apart.", "This is the lowest state found from 13 collinear starts. The list's distances and energies, per Ti, are from rougher runs with fewer k-points, on the structure relaxed from parallel spins. With the two compared states relaxed and with the full k-points, this state lies 26 meV per Ti below parallel spins. The list leaves out further states, from +2.6 up."]}}